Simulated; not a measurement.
{"formula": "Ba2Mg3Cd", "space_group": "P6_3/mmc", "property": "orbital make-up of the electronic states", "method": {"name": "r²SCAN, with Löwdin's projections of the states", "program": "our DFT code", "known_error": "In our tests on 61 crystals, our DFT code and VASP agreed within 0.05 eV on a centre and 1 point on a share nine times in ten, but another choice of orbitals often changes a share by 10 to 60% of itself, and typically moves a centre by 0.1 eV, or by 0.3 for an early metal's d and 0.7 for a metal's p."}, "notes": ["Our DFT code projects the states on free atoms' orbitals, made orthogonal by Löwdin's method, and our own script averages over energy, so counts and shares are approximate.", "A shell's centre is the mean energy of the middle 80% of its filled states, over all its element's atoms, and its marks are the means around their 10% and 90% points. Its count includes its share of the bonds, so a formally empty shell has one too.", "In our tests against measurement (in arXiv:1505.05245 and arXiv:2007.11150), r²SCAN put the d states of Zn and Cd 1.6 to 3.2 eV too high.", "Energies are from the Fermi level, and states are counted down to −17 eV. A shell may have gaps between its marks, so its centre is a mean and needn't be a level. Weight in a distant band can pull a mark far out, and the centre too.", "Densities of states are of both spins, and are converged to about 5%, except beside narrow peaks and in dips. Those at the Fermi level are averaged over about 0.1 eV, so beside a steep edge they take in its tail.", "The empty d shell of Ba is projected on for the shares, and not for the counts.", "The d shell of Ba is wide enough to take in part of the neighbours' states, so its weight at the Fermi level can be too high.", "These states are calculated without spin–orbit coupling, which would split Ba 5p."], "caution": "Some of these results are doubtful; see the notes after them.", "values": {"filled_shells": {"Ba 5p": {"electrons_per_atom": 6.0, "centre_eV": -14.22, "lower_mark_eV": -14.5, "upper_mark_eV": -14.0}, "Cd 4d": {"electrons_per_atom": 10.0, "centre_eV": -8.71, "lower_mark_eV": -8.8, "upper_mark_eV": -8.6}}, "states_at_the_fermi_level_per_eV_per_atom": 0.8, "mean_states_per_eV_per_atom_in_ranges_from_the_fermi_level": {"−1.5 to 0 eV": 0.56, "−0.3 to 0 eV": 0.88, "0 to 0.3 eV": 0.53, "0 to 1.5 eV": 0.75}, "shares_at_the_fermi_level_percent": {"Ba 5d": 53, "the rest": 47}, "states_at_the_fermi_level_per_eV_per_atom_of_its_element": {"Ba 5d": 1.28, "Cd 4d": 0.007}}, "structure": {"cell": {"a": 6.61, "c": 10.232}, "sites": [["Ba", "4f", "1/3", "2/3", 0.0521], ["Mg", "6h", 0.8431, 0.6862, 0.25], ["Cd", "2a", 0, 0, 0]], "relaxed_in": "r²SCAN", "starting_structure": "a guess, made by putting other elements into another crystal's structure, and relaxing or resizing it with learned potentials"}, "ground_state": {"method": "r²SCAN", "program": "our DFT code", "energy_above_hull_meV_per_atom": 0, "magnetic_order": "none"}, "notes_on_the_results": {"notes": ["Within 1.5 eV of the Fermi level the density of states, per eV and atom and averaged over about 0.1 eV, is highest (1.06) at +1.30 eV. Within 1.5 eV of the Fermi level it is lowest (0.25) at −1.15 eV.", "The rest of the states lies in shells that aren't named, such as most elements' outer s, or in no orbital, as between the atoms. At the Fermi level it is so large that the named shells are a poor description. Most metals' empty p shells aren't projected on, so their neighbours' counts and shares take in part of that weight.", "The remaining notes are on the crystal's structure and ground state.", "Learned potentials relaxed some other structures of this formula and put them higher, and DFT didn't calculate them, so one may still be lower."]}, "run_times": {"this_property": ["Our DFT code, r²SCAN single point with density of states, 2 runs (12 atoms, 144 k-points, 1,008-point k-mesh for the density of states): 21 to 31 s each on 16 vCPUs (Intel Xeon).", "Of these, the runs added for the analysis of the shells (methods run: r²SCAN) used 5.6 vCPU-minutes.", "Of these, the runs added for the analysis of the Fermi level (methods run: r²SCAN) used 8.3 vCPU-minutes.", "A calculation may also rest on runs that weren't added for it."]}}